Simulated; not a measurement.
{"material": "amorphous Sn₅₅Ga₃₅In₁₀ oxide", "family": "amorphous oxide semiconductors", "design": {"base": "Sn", "second": "In", "second_percent": 10, "third": "Ga", "third_percent": 35, "fourth": null, "fourth_percent": 0}, "nominal_atomic_percent": {"Ga": 12.61, "In": 3.6, "O": 63.96, "Sn": 19.82}, "method": "One cell of this glass, which learned potentials quenched from the melt and DFT then relaxed. One cell's values scatter about the glass's. Springs kept the hot anions from pairing. So fast a quench leaves more disorder than a real glass has, and the composition may really crystallise or unmix. VASP then calculated the cells in r²SCAN+rVV10 at one k-point, without spin. A cell counts as relaxed if no force is over 0.15 eV/Å. A learned potential proposes how the ions follow a strain or a field, and directions in which it slides are pinned. That can leave one cell's modulus a fifth too high. The moduli are Voigt's averages, an upper bound. Neighbours are counted within 1.32 times the cation's usual distance to its three nearest anions, and their means are over the cations. The mean bond length averages each kind of bond's median. The formation energy is from the elements' crystals and molecules, whose runs had their own cutoff and k-meshes, with no correction. The electrons' responses are plain r²SCAN's. ε∞ is from our DFT code, by perturbation theory on a 3×3×3 mesh, with the cells as VASP had relaxed them. The ions' part of κ is VASP's, with Born charges from a finite field at one k-point. The spectrum is VASP's, of independent electrons on a 3×3×3 mesh, with the empty bands raised by HSE06's shift. Tauc's line is fitted where α is 30,000 to 200,000 per cm, and no gap is given where it ends well below the cells' lowest transitions. The index is at 633 nm, from our DFT code's ε∞, with that spectrum's dispersion.", "check_against_measurements": {"summary": "Against measurements on dense films and bulk glasses of oxides and oxynitrides, this method's mean error, and its root-mean-square error in a change, were: density 1% low and 5% (45 cases); Young's modulus 18% low and 21% (29 cases); index 1% high and 3% (34 cases); dielectric constant κ 3% low and 37% (76 cases); Tauc gap 13% low and 23% (31 cases, and 1 with no value). Over amorphous materials of all sorts, they were 1% high and 2% for 50 bond lengths, and 1% high and 13% for 53 coordination numbers. No formation energy or thermal conductivity was compared. Those cases had ε∞ from VASP's finite field at one k-point, so the index and κ with our DFT code's ε∞ haven't been compared with measurements.", "properties": {"density": {"bar": "met", "least_change_taken_as_resolved": "12%"}, "Young's modulus": {"bar": "missed, with an error in a change of 21% (23% among films), against a bar of 11% and 64% for predicting no change", "least_change_taken_as_resolved": "26%"}, "refractive index": {"bar": "missed, with an error in a change of 4.1% among films, against a bar of 3.5% and 19% for predicting no change", "least_change_taken_as_resolved": "7%"}, "dielectric constant κ": {"bar": "missed, with an error in a change of 37% (45% among films), against a bar of 15% and 90% for predicting no change", "least_change_taken_as_resolved": "57%"}, "mean bond length": {"bar": "missed, with an error in a change of 2.7% among films, against a bar of 2% and 22% for predicting no change", "least_change_taken_as_resolved": "4%"}, "mean coordination number": {"bar": "missed, with an error in a change of 13% (15% among films), against a bar of 10% and 69% for predicting no change", "least_change_taken_as_resolved": "17%"}}}, "atoms_in_the_cell": {"Ga": 13, "In": 3, "O": 64, "Sn": 20}, "density_g_per_cm3": 6.235, "youngs_modulus_gpa": 135.074, "mean_coordination": 5.5, "mean_bond_length_angstrom": 2.028, "formation_energy_ev_per_atom": -1.834, "static_dielectric_constant": 12.508, "refractive_index": 2.079, "bulk_modulus_gpa": 125.802, "shear_modulus_gpa": 51.124, "electronic_dielectric_constant": 4.13, "hse06_gap_between_levels_at_gamma_ev": 2.609, "failures": [], "structure_from_the_learned_potential": {"cubic_cell_side_angstrom": 10.757, "positions_angstrom": {"Ga": [[8.105, 6.691, 9.8], [2.617, 5.809, 9.054], [2.097, 5.419, 1.156], [0.258, 7.431, 9.397], [3.837, 8.203, 6.665], [9.096, 4.556, 4.591], [6.544, 0.661, 8.386], [7.579, 3.666, 10.225], [0.127, 3.606, 9.704], [5.783, 6.621, 4.095], [8.814, 9.179, 7.822], [5.928, 1.826, 5.266], [3.425, 0.112, 7.898]], "In": [[0.415, 0.254, 8.596], [8.963, 7.667, 4.557], [4.78, 3.165, 8.966]], "O": [[5.806, 4.144, 10.408], [3.829, 2.178, 10.659], [9.343, 3.391, 2.728], [8.726, 5.843, 3.294], [9.17, 0.551, 8.244], [1.078, 9.848, 0.773], [7.213, 1.126, 6.505], [5.824, 4.614, 7.36], [7.256, 2.384, 8.816], [3.582, 5.598, 0.043], [7.576, 5.693, 0.652], [0.077, 3.876, 4.745], [3.561, 10.617, 1.132], [9.388, 3.693, 0.085], [4.83, 1.353, 7.837], [7.378, 1.695, 4.095], [2.374, 10.521, 9.423], [9.975, 1.627, 5.998], [0.678, 1.859, 9.999], [8.091, 3.816, 6.013], [5.875, 0.071, 10.097], [4.713, 3.185, 5.23], [8.23, 4.894, 8.846], [9.486, 8.608, 2.599], [9.559, 5.932, 5.981], [2.021, 7.555, 9.924], [4.398, 9.2, 8.192], [7.038, 2.291, 0.906], [2.053, 4.539, 5.972], [3.724, 6.578, 7.62], [2.405, 7.415, 5.608], [1.915, 1.978, 4.536], [2.306, 7.286, 1.928], [7.199, 6.484, 5.285], [5.115, 8.121, 5.273], [6.24, 10.514, 2.158], [3.166, 4.124, 8.216], [2.613, 4.067, 2.483], [9.842, 6.688, 10.626], [1.327, 4.854, 10.232], [10.427, 9.034, 8.751], [7.602, 8.487, 10.694], [0.477, 5.0, 2.033], [8.908, 0.09, 1.237], [0.306, 7.028, 4.282], [4.813, 0.388, 4.891], [9.364, 9.305, 6.021], [0.9, 6.291, 8.043], [6.154, 6.779, 9.441], [4.777, 2.1, 2.67], [4.293, 5.59, 4.603], [7.567, 9.616, 4.213], [3.51, 9.371, 3.492], [10.507, 3.403, 7.868], [7.041, 9.652, 8.1], [4.729, 8.132, 0.399], [2.861, 9.914, 6.353], [1.032, 1.487, 1.952], [1.824, 1.309, 7.333], [6.298, 7.921, 2.794], [9.738, 0.817, 3.544], [1.088, 9.847, 3.883], [8.38, 7.329, 8.028], [5.467, 5.394, 2.439]], "Sn": [[7.723, 9.157, 1.773], [0.794, 3.174, 3.004], [8.67, 0.273, 5.175], [2.176, 1.072, 0.278], [7.611, 5.605, 7.073], [8.288, 1.732, 2.312], [9.37, 5.294, 1.454], [0.995, 2.753, 6.266], [0.814, 6.165, 6.073], [4.408, 3.908, 3.321], [10.651, 10.327, 2.278], [5.264, 1.138, 0.974], [2.748, 0.164, 4.639], [2.831, 8.771, 0.511], [1.969, 7.996, 3.761], [8.738, 2.418, 7.413], [5.487, 5.985, 0.467], [5.546, 9.534, 3.894], [5.856, 8.798, 9.555], [4.05, 4.893, 6.501]]}}, "structure_relaxed_by_dft": {"cubic_cell_side_angstrom": 10.738, "positions_angstrom": {"Ga": [[8.095, 6.682, 9.785], [2.62, 5.796, 9.042], [2.094, 5.418, 1.159], [0.266, 7.414, 9.377], [3.823, 8.189, 6.652], [9.055, 4.523, 4.571], [6.528, 0.652, 8.358], [7.568, 3.634, 10.22], [0.112, 3.617, 9.688], [5.765, 6.603, 4.082], [8.8, 9.163, 7.802], [5.919, 1.825, 5.275], [3.413, 0.127, 7.872]], "In": [[0.416, 0.251, 8.582], [8.927, 7.655, 4.548], [4.788, 3.165, 8.945]], "O": [[5.802, 4.145, 10.4], [3.829, 2.188, 10.636], [9.302, 3.391, 2.741], [8.686, 5.845, 3.293], [9.145, 0.552, 8.241], [1.08, 9.821, 0.772], [7.213, 1.113, 6.493], [5.811, 4.605, 7.353], [7.235, 2.377, 8.8], [3.588, 5.583, 0.046], [7.555, 5.732, 0.674], [0.07, 3.866, 4.741], [3.556, 10.61, 1.152], [9.369, 3.694, 0.115], [4.823, 1.362, 7.793], [7.361, 1.683, 4.087], [2.381, 10.508, 9.418], [9.97, 1.618, 5.995], [0.674, 1.863, 9.974], [8.051, 3.792, 6.004], [5.858, 0.068, 10.076], [4.695, 3.182, 5.233], [8.227, 4.874, 8.842], [9.462, 8.585, 2.582], [9.53, 5.905, 5.975], [2.037, 7.553, 9.895], [4.374, 9.185, 8.181], [7.019, 2.28, 0.906], [2.046, 4.526, 5.955], [3.73, 6.561, 7.613], [2.387, 7.393, 5.605], [1.918, 1.975, 4.522], [2.317, 7.266, 1.922], [7.171, 6.457, 5.284], [5.108, 8.105, 5.261], [6.241, 10.498, 2.153], [3.151, 4.098, 8.199], [2.609, 4.049, 2.476], [9.834, 6.691, 10.631], [1.323, 4.853, 10.223], [10.416, 9.023, 8.737], [7.606, 8.492, 10.633], [0.471, 4.992, 2.041], [8.894, 0.092, 1.224], [0.292, 7.01, 4.259], [4.804, 0.383, 4.887], [9.39, 9.289, 6.008], [0.896, 6.269, 8.022], [6.139, 6.767, 9.407], [4.768, 2.093, 2.68], [4.25, 5.589, 4.588], [7.558, 9.584, 4.234], [3.515, 9.337, 3.464], [10.485, 3.408, 7.846], [7.014, 9.617, 8.052], [4.739, 8.126, 0.412], [2.837, 9.896, 6.327], [1.02, 1.497, 1.936], [1.822, 1.308, 7.326], [6.302, 7.902, 2.777], [9.732, 0.814, 3.539], [1.089, 9.826, 3.865], [8.381, 7.308, 8.007], [5.473, 5.368, 2.444]], "Sn": [[7.709, 9.135, 1.739], [0.79, 3.171, 3.003], [8.668, 0.267, 5.17], [2.177, 1.085, 0.276], [7.598, 5.592, 7.068], [8.268, 1.725, 2.313], [9.349, 5.315, 1.463], [0.999, 2.747, 6.257], [0.797, 6.141, 6.053], [4.394, 3.9, 3.323], [10.627, 10.302, 2.262], [5.251, 1.139, 0.977], [2.751, 0.16, 4.607], [2.837, 8.765, 0.51], [1.965, 7.972, 3.756], [8.722, 2.415, 7.402], [5.483, 5.984, 0.469], [5.544, 9.517, 3.883], [5.84, 8.78, 9.521], [4.037, 4.881, 6.49]]}}, "run_times": ["r²SCAN response to a field in our DFT code, 4 runs (97 to 100 atoms): 26 to 33 s each on one H100."]}